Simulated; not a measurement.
{"series": "decomposition of an adsorbed fragment, as the site's atoms change (reaction: PH₂* → PH* + H*; crystal: Si; face: (001)-2×1; cover of the other sites: none; site: the two atoms of one dimer; other atom's group: H)", "what_changes": "the site's atoms", "about": "These values are gathered from the members' own records, and the series may have further members that aren't given here. A pair of members is compared in the methods that have both. The methods disagree on it if two put it in opposite orders, each by more than any stated margin, and it's otherwise too close to tell if one is within that margin. Signs are counted likewise. A percentage is null where the mean size is within the margin. Agreement between methods doesn't show that they're right.", "quantities": [{"quantity": "the barrier from the lowest earlier minimum on the surface to the saddle, in eV", "methods_and_checks": ["Plane-wave PAW DFT on slabs in the DFT code, with no zero-point terms. A learned potential proposed the structures, r²SCAN+rVV10 converged them, and any other method is a single point on those. This sort of step missed our check against measurements. Against a barrier that we estimated from the measured lifetime of SiH₃ on Si(001) and an assumed prefactor, with zero-point terms added and the lowest of our mechanisms, r²SCAN+rVV10 was 0.34 eV too low (36% of its size). On the same structures the error was 0.34 eV (37%) in HSE06-D3(BJ), 0.53 eV (56%) in rev-vdW-DF2, 0.40 eV (43%) in RPBE. RPBE has no dispersion term, so can put a state that dispersion binds, as it does a large adsorbed molecule, far too high. The methods' agreement is therefore also counted without it."], "members": [{"member": "at the two atoms of one dimer (Ge–PH₂ and Ge–H)", "note": "Its own record lists a doubt. In one of its states a bare dimer is flat, and the methods disagree on what that costs.", "r²SCAN+rVV10": 0.85, "HSE06-D3(BJ)": 1.03, "rev-vdW-DF2": 0.98, "RPBE": 1.02}, {"member": "at the two atoms of one dimer (Si–PH₂ and Ge–H)", "note": "Its own record lists a doubt. In one of its states a bare dimer is flat, and the methods disagree on what that costs.", "r²SCAN+rVV10": 0.95, "HSE06-D3(BJ)": 1.17, "rev-vdW-DF2": 1.21, "RPBE": 1.27}, {"member": "at the two atoms of one dimer (Si–PH₂ and Si–H)", "note": "Its own record lists a doubt. In one of its states a bare dimer is flat, and the methods disagree on what that costs.", "r²SCAN+rVV10": 0.95, "HSE06-D3(BJ)": 1.16, "rev-vdW-DF2": 1.2, "RPBE": 1.26}], "agreement": {"margin": 0.03, "all methods but RPBE": {"on_each_member's_sign": {"agree": 3, "disagree": 0}, "on_each_pair's_order": {"agree": 2, "disagree": 0, "too_close_to_tell": 1}}, "all methods": {"on_each_member's_sign": {"agree": 3, "disagree": 0}, "on_each_pair's_order": {"agree": 2, "disagree": 0, "too_close_to_tell": 1}}, "HSE06-D3(BJ) against r²SCAN+rVV10": {"on_each_member's_sign": {"agree": 3, "disagree": 0}, "on_each_pair's_order": {"agree": 2, "disagree": 0, "too_close_to_tell": 1}, "mean_difference": 0.203, "mean_absolute_difference_as_percent_of_the_mean_size": 22.2, "mean_absolute_difference_in_changes_between_members_as_percent_of_their_mean_size": 40.0}, "rev-vdW-DF2 against r²SCAN+rVV10": {"on_each_member's_sign": {"agree": 3, "disagree": 0}, "on_each_pair's_order": {"agree": 2, "disagree": 0, "too_close_to_tell": 1}, "mean_difference": 0.213, "mean_absolute_difference_as_percent_of_the_mean_size": 23.3, "mean_absolute_difference_in_changes_between_members_as_percent_of_their_mean_size": 130.0}, "RPBE against r²SCAN+rVV10": {"on_each_member's_sign": {"agree": 3, "disagree": 0}, "on_each_pair's_order": {"agree": 2, "disagree": 0, "too_close_to_tell": 1}, "mean_difference": 0.267, "mean_absolute_difference_as_percent_of_the_mean_size": 29.1, "mean_absolute_difference_in_changes_between_members_as_percent_of_their_mean_size": 150.0}}}, {"quantity": "the largest rise on the whole way from the reactants to the products, any desorption included, in eV", "methods_and_checks": ["Plane-wave PAW DFT on slabs in the DFT code, with no zero-point terms. A learned potential proposed the structures, r²SCAN+rVV10 converged them, and any other method is a single point on those. This sort of step missed our check against measurements. Against a barrier that we estimated from the measured lifetime of SiH₃ on Si(001) and an assumed prefactor, with zero-point terms added and the lowest of our mechanisms, r²SCAN+rVV10 was 0.34 eV too low (36% of its size). On the same structures the error was 0.34 eV (37%) in HSE06-D3(BJ), 0.53 eV (56%) in rev-vdW-DF2, 0.40 eV (43%) in RPBE. RPBE has no dispersion term, so can put a state that dispersion binds, as it does a large adsorbed molecule, far too high. The methods' agreement is therefore also counted without it."], "members": [{"member": "at the two atoms of one dimer (Ge–PH₂ and Ge–H)", "note": "Its own record lists a doubt. In one of its states a bare dimer is flat, and the methods disagree on what that costs.", "r²SCAN+rVV10": 0.85, "HSE06-D3(BJ)": 1.03, "rev-vdW-DF2": 0.98, "RPBE": 1.02}, {"member": "at the two atoms of one dimer (Si–PH₂ and Ge–H)", "note": "Its own record lists a doubt. In one of its states a bare dimer is flat, and the methods disagree on what that costs.", "r²SCAN+rVV10": 0.95, "HSE06-D3(BJ)": 1.17, "rev-vdW-DF2": 1.21, "RPBE": 1.27}, {"member": "at the two atoms of one dimer (Si–PH₂ and Si–H)", "note": "Its own record lists a doubt. In one of its states a bare dimer is flat, and the methods disagree on what that costs.", "r²SCAN+rVV10": 0.95, "HSE06-D3(BJ)": 1.16, "rev-vdW-DF2": 1.2, "RPBE": 1.26}], "agreement": {"margin": 0.03, "all methods but RPBE": {"on_each_member's_sign": {"agree": 3, "disagree": 0}, "on_each_pair's_order": {"agree": 2, "disagree": 0, "too_close_to_tell": 1}}, "all methods": {"on_each_member's_sign": {"agree": 3, "disagree": 0}, "on_each_pair's_order": {"agree": 2, "disagree": 0, "too_close_to_tell": 1}}, "HSE06-D3(BJ) against r²SCAN+rVV10": {"on_each_member's_sign": {"agree": 3, "disagree": 0}, "on_each_pair's_order": {"agree": 2, "disagree": 0, "too_close_to_tell": 1}, "mean_difference": 0.203, "mean_absolute_difference_as_percent_of_the_mean_size": 22.2, "mean_absolute_difference_in_changes_between_members_as_percent_of_their_mean_size": 40.0}, "rev-vdW-DF2 against r²SCAN+rVV10": {"on_each_member's_sign": {"agree": 3, "disagree": 0}, "on_each_pair's_order": {"agree": 2, "disagree": 0, "too_close_to_tell": 1}, "mean_difference": 0.213, "mean_absolute_difference_as_percent_of_the_mean_size": 23.3, "mean_absolute_difference_in_changes_between_members_as_percent_of_their_mean_size": 130.0}, "RPBE against r²SCAN+rVV10": {"on_each_member's_sign": {"agree": 3, "disagree": 0}, "on_each_pair's_order": {"agree": 2, "disagree": 0, "too_close_to_tell": 1}, "mean_difference": 0.267, "mean_absolute_difference_as_percent_of_the_mean_size": 29.1, "mean_absolute_difference_in_changes_between_members_as_percent_of_their_mean_size": 150.0}}}, {"quantity": "the reaction energy, in eV", "methods_and_checks": ["Plane-wave PAW DFT on slabs in the DFT code, with no zero-point terms. A learned potential proposed the structures, r²SCAN+rVV10 converged them, and any other method is a single point on those. This sort of step missed our check against measurements. Against a barrier that we estimated from the measured lifetime of SiH₃ on Si(001) and an assumed prefactor, with zero-point terms added and the lowest of our mechanisms, r²SCAN+rVV10 was 0.34 eV too low (36% of its size). On the same structures the error was 0.34 eV (37%) in HSE06-D3(BJ), 0.53 eV (56%) in rev-vdW-DF2, 0.40 eV (43%) in RPBE. RPBE has no dispersion term, so can put a state that dispersion binds, as it does a large adsorbed molecule, far too high. The methods' agreement is therefore also counted without it."], "members": [{"member": "at the two atoms of one dimer (Ge–PH₂ and Ge–H)", "note": "Its own record lists a doubt. In one of its states a bare dimer is flat, and the methods disagree on what that costs.", "r²SCAN+rVV10": -0.69, "HSE06-D3(BJ)": -0.59, "rev-vdW-DF2": -0.61, "RPBE": -0.54}, {"member": "at the two atoms of one dimer (Si–PH₂ and Ge–H)", "note": "Its own record lists a doubt. In one of its states a bare dimer is flat, and the methods disagree on what that costs.", "r²SCAN+rVV10": -0.63, "HSE06-D3(BJ)": -0.52, "rev-vdW-DF2": -0.53, "RPBE": -0.47}, {"member": "at the two atoms of one dimer (Si–PH₂ and Si–H)", "note": "Its own record lists a doubt. In one of its states a bare dimer is flat, and the methods disagree on what that costs.", "r²SCAN+rVV10": -0.64, "HSE06-D3(BJ)": -0.54, "rev-vdW-DF2": -0.54, "RPBE": -0.48}], "agreement": {"margin": 0.03, "all methods but RPBE": {"on_each_member's_sign": {"agree": 3, "disagree": 0}, "on_each_pair's_order": {"agree": 2, "disagree": 0, "too_close_to_tell": 1}}, "all methods": {"on_each_member's_sign": {"agree": 3, "disagree": 0}, "on_each_pair's_order": {"agree": 2, "disagree": 0, "too_close_to_tell": 1}}, "HSE06-D3(BJ) against r²SCAN+rVV10": {"on_each_member's_sign": {"agree": 3, "disagree": 0}, "on_each_pair's_order": {"agree": 2, "disagree": 0, "too_close_to_tell": 1}, "mean_difference": 0.103, "mean_absolute_difference_as_percent_of_the_mean_size": 15.8, "mean_absolute_difference_in_changes_between_members_as_percent_of_their_mean_size": 16.7}, "rev-vdW-DF2 against r²SCAN+rVV10": {"on_each_member's_sign": {"agree": 3, "disagree": 0}, "on_each_pair's_order": {"agree": 2, "disagree": 0, "too_close_to_tell": 1}, "mean_difference": 0.0933, "mean_absolute_difference_as_percent_of_the_mean_size": 14.3, "mean_absolute_difference_in_changes_between_members_as_percent_of_their_mean_size": 33.3}, "RPBE against r²SCAN+rVV10": {"on_each_member's_sign": {"agree": 3, "disagree": 0}, "on_each_pair's_order": {"agree": 2, "disagree": 0, "too_close_to_tell": 1}, "mean_difference": 0.157, "mean_absolute_difference_as_percent_of_the_mean_size": 24.0, "mean_absolute_difference_in_changes_between_members_as_percent_of_their_mean_size": 16.7}}}]}